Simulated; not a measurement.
{"formula": "TiCuZn", "space_group": "P4/nmm", "property": "relaxed structure and formation energy", "method": {"name": "r²SCAN", "program": "dft", "known_error": "On alloys and other crystals with few anions or none in our tests, it missed measured formation enthalpies by 0.05 eV per atom and volumes by 1.5% on average. Its competing phases and elements may have used any of our builds. Put on one zero, their energies agreed within 0.13 meV per atom in nine of ten, but about one magnetic run in fifty ended in another state."}, "notes": ["A learned potential took the relaxation's first steps, and DFT finished it. No distortion of lower symmetry was looked for, except any that an order of spins or orbitals brings, so the crystal may be unstable against one.", "The hull is built from a list of measured and predicted phases of these elements, in the same method. Most of those were relaxed by a learned potential and then loosely by DFT, which in a few left the potential's cell as it was.", "In our tests the cohesive energies of 22 transition metals missed by 0.4 eV per atom on average, and a compound carries its elements' errors in proportion.", "The states at the Fermi level are averaged over about 0.1 eV.", "The formation energy is relative to ω-Ti (lower in r²SCAN than its usual form), fcc Cu and hcp Zn."], "caution": "Some of these results are doubtful; see the notes after them.", "values": {"formation_energy_eV_per_atom": -0.13, "energy_above_hull_meV_per_atom": 85, "cohesive_energy_eV_per_atom": 3.48, "band_gap_eV": 0.0, "states_at_fermi_level_per_eV_per_atom": 0.29, "unenhanced_sommerfeld_coefficient_mJ_per_K2_per_mol_of_atoms": 0.68, "density_g_per_cm3": 6.95, "volume_Å3_per_atom": 14.08, "magnetic_order": "none", "dimensions_of_bonding": 3, "is_polar": false, "nearest_neighbours_Å": {"Cu–Zn": 2.52, "Ti–Cu": 2.67}, "neighbours": {"Ti": "4 Cu at 2.67 Å, 8 Ti (4 at 2.79 and 4 at 2.96 Å) and 1 Zn at 3.08 Å", "Cu": "4 Zn at 2.52 Å, 4 Ti at 2.67 Å and 4 Cu at 2.96 Å", "Zn": "4 Cu at 2.52 Å, 8 Zn (4 at 2.67 and 4 at 2.96 Å) and 1 Ti at 3.08 Å [1 more Cu at 3.07 Å]"}, "lowest_mixture_of_other_formulas": [{"formula": "TiCu2Zn", "space_group": "Fm-3m", "share_of_atoms": 0.667, "formation_energy_eV_per_atom": -0.19, "structure_is_from": "the Materials Project"}, {"formula": "TiZn", "space_group": "P4/mmm", "share_of_atoms": 0.333, "formation_energy_eV_per_atom": -0.263, "structure_is_by_analogy": true}], "energy_above_that_mixture_meV_per_atom": 85}, "structure": {"origin_choice": 2, "cell": {"a": 2.956, "c": 9.668}, "sites": [["Ti", "2c", 0.25, 0.25, 0.0959], ["Cu", "2c", 0.25, 0.25, 0.7317], ["Zn", "2c", 0.25, 0.25, 0.4141]], "relaxed_in": "r²SCAN", "before_relaxation": {"source": "a calculated one from the Alexandria database", "space_group": "P4/nmm", "origin_choice": 2, "cell": {"a": 2.989, "c": 9.76}, "sites": [["Ti", "2c", 0.25, 0.25, 0.094], ["Cu", "2c", 0.25, 0.25, 0.7356], ["Zn", "2c", 0.25, 0.25, 0.4129]]}}, "notes_on_the_results": {"notes": ["Another structure of this formula, one from Alexandria in space group P-6m2, lies 31 meV per atom below the crystal. That structure has a formation energy of −0.161 eV per atom and 13.8 Å³ per atom, and is listed with 3 atoms in its primitive cell. On its own mesh of k-points, that structure's gap is zero in r²SCAN.", "No lower state came from starting with parallel spins."]}, "run_times": {"relaxation_and_ground_state": ["The learned potential PET-MAD, first guess at the structure, which DFT may not use (6 atoms): 13 s on 4 vCPUs (AMD EPYC).", "r²SCAN single point, 5 runs (6 atoms): from 7 s (392 k-points, light settings) to 14 s (1,014 k-points) on 4 vCPUs (Intel Xeon), summing to 56 s.", "r²SCAN relaxation (6 atoms, 432 k-points, 7 steps): 21 s on 4 vCPUs (Intel Xeon).", "r²SCAN relaxation (6 atoms, 1,014 k-points, 5 steps): 10 s on 16 vCPUs (Intel Xeon).", "r²SCAN single point with band energies (6 atoms, 512 k-points, bands at 247 k-points): 19 s on 4 vCPUs (Intel Xeon).", "Together these used 9.9 vCPU-minutes."]}}